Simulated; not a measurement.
{"material": "amorphous SiO₂/largely crystalline HfO₂ with an oxide layer of 75% Al and 25% Sc", "family": "dipole layers between amorphous silica and largely crystalline hafnia", "design": {"dopant": "Sc", "codopant": "Al", "share": 75}, "added_cations_1e14_per_cm2": {"Al": 5.44, "Sc": 1.81}, "method": "Learned potentials made this structure. NEP89 quenched the two films, and PET-MAD relaxed them, and then, with every mass set to 25 u, melted the middle of the stack at 5000 K, held it at 3200 K for 4.5 ps, cooled it to 1400 K in 9 ps and then to 100 K, and relaxed it. r²SCAN at 500 eV (PAW, Γ point, dipole correction) then relaxed it for up to 12 steps, towards 0.12 eV/Å. Atoms tagged 0 stayed where the potentials put them, and those tagged 2 moved as one body. The undoped stacks' and crystalline oxides' values were calculated beforehand in the DFT code, with the same PAW files. A threshold shift is the vacuum step of a blank, which is the same stack with a layer of HfO₂, less this stack's.", "check_against_measurements": "This method missed its check: for six elements, differences between mean shifts were 0.32 V off, where 0.25 was allowed and predicting no change gives 0.44. That supports a large change's direction, and not its size. The other quantities are unchecked. Measured with Al alone, in other stacks: +40 mV for each 10¹⁴/cm² (Suarez-Segovia et al., IEEE Electron Device Letters), and +0.12 V for 0.56 nm of its oxide (Zheng et al., IEEE Transactions on Electron Devices, 2022). Measured with Sc alone, in other stacks: −0.05 V for a whole film of its oxide, with fixed charge taken out (Adachi et al., ECS Transactions 11(4), 157, 2007).", "limits": "There is no silicon channel, gate metal or fixed charge, and the layer was put at the interface by hand. The potentials have no explicit long-range electrostatics. PET-MAD's energies favour large dipoles more than r²SCAN's do, so it probably exaggerates differences between layers. The slab's free faces can set its gap. The melt's height is fixed by an assumed volume for each oxide, which the added thickness mostly repeats.", "note": "This is one small glass. Its step scatters from glass to glass by 0.6 to 1.2 V, depending on the layer, so only the mean of many is a prediction. A state's shares are as the DFT code divides it among the atoms, and another division would give other shares.", "zero_of_the_shifts": "The blank only adds HfO₂ to HfO₂, which should shift nothing, yet its vacuum step lies 0.26 ± 0.05 V from that of the stack with no layer, for an unknown cause. So the zero of these shifts is unsure by about that much, and those from the blank were mostly more negative than the measured ones.", "threshold_shift_of_all_cells_V": {"mean": 0.098, "standard_error": 0.076, "cells": 128, "mean_from_the_stack_with_no_layer": 0.363}, "r2SCAN": {"vacuum_step_hafnia_less_silica_eV": -2.602, "slab_gap_eV": 3.579, "highest_filled_state_shares": {"Si": 0.02, "O": 0.96, "Hf": 0.0, "Al": 0.02, "Sc": 0.0}, "lowest_empty_state_shares": {"Si": 0.0, "O": 0.38, "Hf": 0.58, "Al": 0.0, "Sc": 0.03}, "threshold_shift_V": 1.23, "largest_force_left_eV_per_angstrom": 0.065, "dopants": {"Al": {"effective_coordination_number": 3.97, "oxygen_bond_angstrom": 1.778, "share_of_its_oxygens_on_Si": 0.43, "share_of_its_oxygens_on_Hf": 0.62}, "Sc": {"effective_coordination_number": 4.21, "oxygen_bond_angstrom": 2.03, "share_of_its_oxygens_on_Si": 0.11, "share_of_its_oxygens_on_Hf": 0.78}}, "Si_O_Si_bridges": 41, "oxygens_on_one_Si": 14, "O_O_bonds": 0}, "structure_from_the_learned_potentials": {"cell_angstrom": [10.5, 10.5, 28.0], "elements": "Si Si Si O Si O Si O O O O Si Si Si Si O O Si O Si Si O O Si O Si O O Si O O Si O Si O Si Si O Si Si Si O O O O O O O O Si O O O O Si O O O O O O O O O O O O O O O O O O Hf Hf O O O O O O O O O Hf O O O O O O O O Hf O O O Hf O Hf O O Hf O Hf Hf Hf O O O Hf O O Hf Hf O O Hf O O Hf Hf O O O Hf Hf O O Hf Hf O Hf O O O O Hf Hf O O Hf O O O O O O Al Al O Sc O Al O O O Sc Al Al O Al O O", "tags": "10111100011101110101110110100110100001000111000001010100100100000101011121111211211122212221211122121122112222222211222211212111121121211212122111111111111111111111", "positions_angstrom": [[3.315, 6.558, 13.13], [4.583, 10.281, 5.957], [4.516, 6.057, 10.353], [9.447, 10.264, 11.975], [10.114, 8.802, 11.841], [8.258, 3.875, 9.943], [7.96, 3.932, 8.343], [3.571, 0.845, 5.199], [2.392, 4.998, 7.461], [2.374, 1.045, 12.262], [5.706, 6.793, 9.522], [8.782, 5.112, 10.82], [2.43, 1.911, 5.716], [3.661, 0.642, 11.299], [4.316, 3.063, 10.277], [3.141, 0.61, 9.728], [4.439, 0.126, 7.56], [0.587, 5.044, 12.749], [9.932, 1.533, 7.216], [8.554, 6.388, 13.31], [9.261, 1.183, 11.144], [3.29, 7.996, 13.925], [4.771, 2.489, 8.738], [2.267, 7.205, 18.336], [5.005, 4.507, 10.451], [3.667, 1.329, 8.362], [4.327, 6.569, 11.888], [2.744, 3.464, 5.288], [8.448, 7.494, 6.514], [9.098, 7.757, 12.628], [6.824, 1.164, 14.675], [3.612, 7.319, 6.244], [1.872, 6.004, 12.708], [7.721, 10.218, 5.776], [0.664, 5.128, 5.596], [2.115, 6.365, 8.293], [6.062, 6.389, 7.983], [0.108, 2.006, 10.949], [2.249, 4.91, 5.836], [8.604, 1.15, 8.069], [9.87, 1.815, 5.612], [2.734, 3.27, 10.63], [10.195, 8.448, 10.262], [8.691, 6.377, 9.825], [9.361, 3.34, 5.274], [0.924, 1.578, 5.147], [7.606, 2.42, 7.884], [9.434, 7.773, 7.792], [8.337, 8.736, 5.474], [9.884, 7.273, 9.223], [4.711, 6.505, 7.123], [4.79, 1.842, 11.293], [7.852, 10.403, 7.388], [8.238, 1.962, 12.119], [9.651, 4.77, 6.018], [9.295, 4.494, 7.591], [0.679, 6.369, 8.966], [6.132, 10.405, 5.43], [3.072, 6.178, 5.188], [10.338, 4.982, 11.325], [4.128, 8.732, 5.658], [7.008, 7.414, 7.208], [8.808, 6.131, 5.684], [6.715, 4.896, 7.972], [2.352, 7.602, 7.254], [1.068, 8.821, 12.481], [8.712, 0.802, 5.032], [3.142, 6.338, 9.56], [2.51, 1.845, 7.343], [8.761, 0.822, 9.634], [7.924, 5.445, 12.143], [9.968, 5.584, 13.861], [8.786, 1.718, 22.894], [5.742, 6.934, 18.606], [10.388, 10.034, 15.358], [3.978, 0.201, 16.741], [2.237, 8.744, 18.984], [8.756, 3.469, 20.94], [9.186, 3.581, 16.522], [9.964, 5.252, 19.366], [1.101, 8.704, 22.968], [2.018, 2.384, 15.687], [8.722, 10.222, 16.796], [1.01, 0.094, 16.917], [4.91, 5.206, 21.424], [8.789, 8.71, 22.904], [8.753, 10.457, 20.948], [4.404, 2.974, 14.514], [6.03, 3.459, 21.128], [3.54, 1.71, 22.906], [8.759, 6.968, 20.938], [5.005, 1.826, 19.337], [0.786, 6.962, 21.138], [2.464, 3.693, 18.969], [7.686, 2.107, 18.704], [1.888, 10.282, 14.629], [3.541, 8.701, 22.894], [7.5, 6.959, 22.52], [2.502, 1.272, 18.898], [10.166, 5.214, 21.425], [6.205, 3.397, 16.532], [6.365, 10.434, 18.063], [7.494, 3.464, 22.52], [3.507, 6.94, 20.946], [8.253, 0.129, 18.768], [4.33, 0.039, 18.686], [10.166, 8.709, 21.437], [3.5, 10.463, 20.949], [3.501, 3.45, 20.94], [3.539, 5.197, 22.9], [10.166, 1.712, 21.432], [1.099, 1.712, 22.962], [1.096, 5.212, 22.958], [7.497, 10.461, 22.528], [9.348, 7.008, 18.619], [5.166, 5.133, 19.329], [0.778, 3.462, 21.142], [2.251, 10.457, 22.538], [6.35, 8.707, 22.952], [0.779, 10.459, 21.154], [6.012, 3.419, 18.491], [3.208, 4.028, 15.609], [6.345, 5.21, 22.949], [3.591, 7.313, 17.315], [8.786, 5.218, 22.891], [9.33, 3.451, 18.553], [4.586, 7.368, 15.57], [9.188, 6.228, 16.733], [4.924, 8.649, 19.309], [2.249, 6.954, 22.531], [7.642, 4.981, 16.072], [2.36, 5.703, 18.978], [4.909, 1.711, 21.43], [9.915, 8.979, 19.232], [6.347, 1.717, 22.953], [0.809, 3.364, 18.088], [7.599, 4.737, 18.282], [4.917, 8.705, 21.427], [1.08, 10.427, 18.91], [6.025, 10.46, 21.144], [7.51, 7.746, 18.545], [2.25, 3.458, 22.529], [6.032, 6.956, 21.129], [9.742, 1.436, 14.602], [0.83, 7.17, 17.552], [3.941, 9.736, 12.006], [3.94, 5.702, 14.434], [1.038, 3.535, 13.164], [8.22, 1.981, 13.824], [6.044, 2.74, 14.899], [1.335, 5.065, 15.623], [0.233, 3.202, 15.296], [7.544, 3.583, 14.388], [0.263, 6.534, 15.926], [10.472, 8.126, 15.204], [3.788, 3.714, 17.493], [10.029, 1.357, 19.245], [6.707, 10.268, 16.093], [2.494, 0.707, 15.985], [1.555, 2.49, 11.687], [5.853, 8.748, 15.369], [2.507, 9.589, 13.081], [7.585, 6.392, 14.567], [5.883, 6.208, 16.675]]}, "structure_after_r2SCAN": {"cell_angstrom": [10.5, 10.5, 28.0], "elements": "Si Si Si O Si O Si O O O O Si Si Si Si O O Si O Si Si O O Si O Si O O Si O O Si O Si O Si Si O Si Si Si O O O O O O O O Si O O O O Si O O O O O O O O O O O O O O O O O O Hf Hf O O O O O O O O O Hf O O O O O O O O Hf O O O Hf O Hf O O Hf O Hf Hf Hf O O O Hf O O Hf Hf O O Hf O O Hf Hf O O O Hf Hf O O Hf Hf O Hf O O O O Hf Hf O O Hf O O O O O O Al Al O Sc O Al O O O Sc Al Al O Al O O", "tags": "10111100011101110101110110100110100001000111000001010100100100000101011121111211211122212221211122121122112222222211222211212111121121211212122111111111111111111111", "positions_angstrom": [[3.414, 6.648, 13.086], [4.583, 10.281, 5.957], [4.542, 6.096, 10.321], [9.538, 10.318, 11.972], [10.235, 8.875, 11.788], [8.296, 3.917, 9.938], [7.96, 3.932, 8.343], [3.571, 0.845, 5.199], [2.392, 4.998, 7.461], [2.497, 1.093, 12.265], [5.726, 6.839, 9.506], [8.843, 5.154, 10.795], [2.43, 1.911, 5.716], [3.776, 0.693, 11.282], [4.37, 3.106, 10.255], [3.182, 0.628, 9.747], [4.439, 0.126, 7.56], [0.691, 5.115, 12.693], [9.932, 1.533, 7.216], [8.678, 6.47, 13.249], [9.352, 1.219, 11.11], [3.401, 8.076, 13.891], [4.771, 2.489, 8.738], [2.509, 7.389, 18.216], [5.049, 4.553, 10.439], [3.667, 1.329, 8.362], [4.403, 6.667, 11.837], [2.744, 3.464, 5.288], [8.448, 7.494, 6.514], [9.239, 7.816, 12.565], [7.028, 1.306, 14.62], [3.612, 7.319, 6.244], [1.976, 6.074, 12.669], [7.721, 10.218, 5.776], [0.664, 5.128, 5.596], [2.115, 6.365, 8.293], [6.062, 6.389, 7.983], [0.216, 2.007, 10.921], [2.249, 4.91, 5.836], [8.604, 1.15, 8.069], [9.87, 1.815, 5.612], [2.8, 3.314, 10.632], [10.295, 8.519, 10.212], [8.73, 6.449, 9.854], [9.361, 3.34, 5.274], [0.924, 1.578, 5.147], [7.606, 2.42, 7.884], [9.434, 7.773, 7.792], [8.337, 8.736, 5.474], [9.922, 7.319, 9.216], [4.711, 6.505, 7.123], [4.882, 1.901, 11.269], [7.852, 10.403, 7.388], [8.353, 2.041, 12.069], [9.651, 4.77, 6.018], [9.295, 4.494, 7.591], [0.686, 6.374, 8.974], [6.132, 10.405, 5.43], [3.072, 6.178, 5.188], [10.407, 5.024, 11.295], [4.128, 8.732, 5.658], [7.008, 7.414, 7.208], [8.808, 6.131, 5.684], [6.715, 4.896, 7.972], [2.352, 7.602, 7.254], [1.19, 8.914, 12.428], [8.712, 0.802, 5.032], [3.149, 6.341, 9.56], [2.51, 1.845, 7.343], [8.812, 0.835, 9.629], [8.016, 5.495, 12.136], [10.09, 5.67, 13.822], [9.054, 1.926, 22.786], [5.952, 7.129, 18.491], [10.595, 10.169, 15.258], [4.172, 0.385, 16.665], [2.471, 8.923, 18.872], [9.023, 3.676, 20.832], [9.404, 3.723, 16.446], [10.212, 5.458, 19.261], [1.369, 8.912, 22.86], [2.211, 2.508, 15.594], [8.951, 10.375, 16.712], [1.204, 0.264, 16.831], [5.178, 5.414, 21.316], [9.057, 8.918, 22.796], [9.021, 10.665, 20.84], [4.615, 3.082, 14.448], [6.298, 3.667, 21.02], [3.808, 1.918, 22.798], [9.026, 7.176, 20.83], [5.248, 2.029, 19.239], [1.053, 7.17, 21.03], [2.712, 3.877, 18.874], [7.935, 2.296, 18.628], [2.079, 10.374, 14.582], [3.809, 8.909, 22.786], [7.767, 7.167, 22.412], [2.74, 1.479, 18.813], [10.433, 5.422, 21.317], [6.432, 3.548, 16.448], [6.608, 10.634, 17.961], [7.762, 3.672, 22.412], [3.774, 7.148, 20.838], [8.499, 0.332, 18.664], [4.58, 0.238, 18.581], [10.434, 8.917, 21.329], [3.768, 10.671, 20.841], [3.769, 3.658, 20.832], [3.807, 5.405, 22.792], [10.434, 1.92, 21.324], [1.367, 1.92, 22.854], [1.364, 5.42, 22.85], [7.765, 10.669, 22.42], [9.594, 7.204, 18.498], [5.42, 5.331, 19.232], [1.046, 3.67, 21.034], [2.518, 10.665, 22.43], [6.618, 8.915, 22.844], [1.047, 10.667, 21.046], [6.263, 3.608, 18.4], [3.404, 4.135, 15.514], [6.612, 5.418, 22.841], [3.843, 7.496, 17.21], [9.054, 5.426, 22.783], [9.583, 3.647, 18.462], [4.816, 7.465, 15.454], [9.416, 6.372, 16.639], [5.177, 8.856, 19.209], [2.517, 7.161, 22.423], [7.865, 5.125, 15.987], [2.614, 5.901, 18.884], [5.177, 1.919, 21.322], [10.164, 9.177, 19.127], [6.615, 1.924, 22.845], [1.06, 3.567, 17.989], [7.846, 4.906, 18.193], [5.185, 8.913, 21.319], [1.335, 10.618, 18.804], [6.293, 10.668, 21.036], [7.741, 7.901, 18.418], [2.518, 3.666, 22.421], [6.299, 7.164, 21.021], [9.942, 1.568, 14.533], [1.075, 7.34, 17.423], [4.084, 9.796, 11.992], [4.106, 5.793, 14.349], [1.142, 3.607, 13.114], [8.419, 2.101, 13.764], [6.256, 2.884, 14.822], [1.531, 5.198, 15.519], [0.428, 3.331, 15.221], [7.769, 3.71, 14.324], [0.475, 6.67, 15.805], [10.644, 8.264, 15.109], [4.011, 3.892, 17.39], [10.286, 1.556, 19.139], [6.947, 10.39, 16.002], [2.685, 0.843, 15.9], [1.644, 2.515, 11.67], [6.016, 8.901, 15.305], [2.638, 9.667, 13.028], [7.714, 6.534, 14.508], [6.096, 6.338, 16.596]]}, "run_times": ["melt and quench of 2 cells with the learned potential PET-MAD, 64 runs (164 atoms): 2,439 to 7,395 s each on 4 vCPUs (AMD EPYC, Intel Xeon).", "r²SCAN relaxation, 128 runs (164 atoms): 96 to 941 s each on 16 vCPUs (AMD EPYC, Intel Xeon).", "HSE06 single point, 4 runs (164 atoms): 360 to 808 s each on 16 vCPUs (AMD EPYC, Intel Xeon)."]}